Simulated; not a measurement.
{"formula": "Hf2Cu2Zn15", "space_group": "R-3m", "property": "electric field gradients and quadrupole couplings", "method": {"name": "r²SCAN", "program": "dft", "known_error": "In our tests on 74 crystals, 83 quadrupole couplings of various elements lay typically 10% from the measured ones, and within 25% four times in five, though small ones can be far off."}, "notes": ["The gradients are for atoms at rest. Vzz is the tensor's principal value of largest size. A coupling is the size of eQVzz/h, for the isotope's tabulated quadrupole moment Q (Stone, IAEA, INDC(NDS)-0833, 2021). A site's number counts its element's sites in the structure's order.", "Spin–orbit coupling is left out, which can move the gradients at and beside Hf. In our tests it moved some heavy elements' by next to nothing, and Bi's in Bi₂Se₃ by over half."], "caution": "Some of these results are doubtful; see the notes after them.", "values": {"sites": {"Hf": {"Vzz_1e21_V_per_m2": null}, "Cu": {"Vzz_1e21_V_per_m2": -2.24, "asymmetry": 0.0, "Vzz_axis": "along c (towards a neighbouring Cu)", "isotope": "63Cu", "quadrupole_coupling_size_MHz": 11.9, "highest_NQR_line_MHz": 5.95}, "Zn1": {"Vzz_1e21_V_per_m2": -0.68, "asymmetry": 0.65, "isotope": "67Zn", "quadrupole_coupling_size_MHz": 2.0, "highest_NQR_line_MHz": 0.56}, "Zn2": {"Vzz_1e21_V_per_m2": -2.88, "asymmetry": 0.26, "isotope": "67Zn", "quadrupole_coupling_size_MHz": 8.48, "highest_NQR_line_MHz": 2.51}, "Zn3": {"Vzz_1e21_V_per_m2": 2.12, "asymmetry": 0.18, "isotope": "67Zn", "quadrupole_coupling_size_MHz": 6.24, "highest_NQR_line_MHz": 1.86}}}, "structure": {"cell": {"a": 8.598, "c": 12.724}, "sites": [["Hf", "6c", 0, 0, 0.3327], ["Cu", "6c", 0, 0, 0.1024], ["Zn", "9d", 0.5, 0, 0.5], ["Zn", "18f", 0.2961, 0, 0], ["Zn", "18h", 0.1622, 0.8378, 0.4832]], "relaxed_in": "r²SCAN", "starting_structure": "a calculated one from the Alexandria database"}, "ground_state": {"method": "r²SCAN", "program": "dft", "energy_above_hull_meV_per_atom": 33, "magnetic_order": "none"}, "notes_on_the_results": {"notes": ["In 10²¹ V/m², Vzz comes out as +0.07 (asymmetry 0.00) at Hf. That isn't given as a value, since it changes much with the k-points.", "By Löwdin's projections, Cu's d orbitals hold 9.80 electrons, and dxy + dx²−y² − (dxz + dyz)/2 − dz² is +0.01, with z along the axis of Vzz. These counts move charge from anions to cations, so they compare only between sites with like neighbours, and to about 0.03 electron. A positive imbalance makes Vzz more positive, but uneven p orbitals, which aren't counted, often outweigh it.", "At Zn1, Zn2 and Zn3, a coarser mesh of k-points may change the gradient by up to a quarter, or by 0.04 × 10²¹ V/m² where it is small."]}, "run_times": {"this_property": ["r²SCAN single point with electric field gradients, 2 runs (19 atoms): 16 s (400 k-points) and 58 s (864 k-points) on 16 vCPUs (Intel Xeon).", "r²SCAN single point (19 atoms, 400 k-points): 27 s on 16 vCPUs (Intel Xeon).", "Together these used 27 vCPU-minutes."]}}